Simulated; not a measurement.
{"formula": "TeO2F2", "space_group": "P4/mmm", "property": "spin–orbit splittings at the band edges", "method": {"name": "r²SCAN with spin–orbit coupling", "program": "dft", "known_error": "In our tests on 11 semiconductors with no atom heavier than tellurium, r²SCAN's split-off energies were typically 5% under the measured ones (in Carrier and Wei, arXiv:cond-mat/0403409), while its gaps are usually too narrow, and its spin splittings have had only one test against measurement (Sakano et al., arXiv:1205.3005)."}, "notes": ["The bands, and so the gap, were made self-consistent with spin–orbit coupling, with no atom moved.", "The crystal has an inversion, which with time reversal keeps every level twofold, so no band's spins are split."], "caution": "The crystal's structure or ground state is in some doubt; see the notes after the results.", "values": {"r²SCAN_gap_without_the_coupling_eV": 1.07, "r²SCAN_gap_with_the_coupling_eV": 1.08, "valence_top_at": "A", "conduction_bottom_at": "Γ", "valence_spin_splitting_meV": 0, "valence_spin_splitting_coefficient_α_eV_Å": 0, "conduction_spin_splitting_meV": 0, "conduction_spin_splitting_coefficient_α_eV_Å": 0}, "structure": {"cell": {"a": 3.734, "c": 6.434}, "sites": [["Te", "1a", 0, 0, 0], ["O", "2f", 0, 0.5, 0], ["F", "2g", 0, 0, 0.2862]], "relaxed_in": "r²SCAN+rVV10", "starting_structure": "a calculated one from the Open Quantum Materials Database"}, "ground_state": {"method": "r²SCAN+rVV10", "program": "dft", "energy_above_hull_meV_per_atom": 133, "magnetic_order": "none"}, "notes_on_the_results": {"notes": ["Without the coupling, neither edge is a threefold level that lies clear of the other bands, so no split-off energy is given.", "The remaining notes are on the crystal's structure and ground state.", "At its size, the gap in r²SCAN+rVV10 is typically 20 to 40% too narrow, by our tests, and can be under half the real one."]}, "run_times": {"this_property": ["r²SCAN single point, 2 runs (5 atoms): 4 s (100 k-points) and 6 s (392 k-points) on 4 vCPUs (AMD EPYC).", "r²SCAN single point with band energies, 2 runs (5 atoms, 100 k-points): 5 s (bands at 6 k-points) and 9 s (bands at 73 k-points) on 4 vCPUs (AMD EPYC).", "r²SCAN+SOC single point with band energies (5 atoms, 100 k-points, with a search for the band edges over many further k-points): 6 s on 16 vCPUs (AMD EPYC).", "Together these used 3.2 vCPU-minutes."]}}